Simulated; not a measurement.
{"formula": "Hf4Pd7Ga6", "space_group": "Im-3m", "property": "electric field gradients and quadrupole couplings", "method": {"name": "r²SCAN", "program": "our DFT code", "known_error": "In our tests on 74 crystals, 83 quadrupole couplings of various elements lay typically 10% from the measured ones, and within 25% four times in five, though small ones can be far off."}, "notes": ["The gradients are for atoms at rest. Vzz is the tensor's principal value of largest size. A coupling is the size of eQVzz/h, for the isotope's tabulated quadrupole moment Q (Stone, IAEA, INDC(NDS)-0833, 2021). A site's number counts its element's sites in the structure's order.", "Spin–orbit coupling is left out, which can move the gradients at and beside Hf. In our tests it moved some heavy elements' by next to nothing, and Bi's in Bi₂Se₃ by over half."], "caution": "Some of these results are doubtful; see the notes after them.", "values": {"sites": {"Hf": {"Vzz_1e21_V_per_m2": 35.5, "asymmetry": 0.0, "isotope": "177Hf", "quadrupole_coupling_size_MHz": 2896, "highest_NQR_line_MHz": 621}, "Pd1": {"Vzz_1e21_V_per_m2": 0.0}, "Pd2": {"Vzz_1e21_V_per_m2": 0.03}, "Ga": {"Vzz_1e21_V_per_m2": 1.96, "asymmetry": 0.0, "Vzz_axis": "along ⟨100⟩ (towards a neighbouring Pd)", "isotope": "69Ga", "quadrupole_coupling_size_MHz": 8.12, "highest_NQR_line_MHz": 4.06}}}, "structure": {"cell": {"a": 8.225}, "sites": [["Hf", "8c", 0.25, 0.25, 0.25], ["Pd", "2a", 0, 0, 0], ["Pd", "12d", 0.25, 0, 0.5], ["Ga", "12e", 0.3114, 0, 0]], "relaxed_in": "r²SCAN", "starting_structure": "a calculated one from the Alexandria database"}, "ground_state": {"method": "r²SCAN", "program": "our DFT code", "energy_above_hull_meV_per_atom": 55, "magnetic_order": "none"}, "notes_on_the_results": {"notes": ["Among the atoms of Ga, Vzz lies along 3 different directions.", "By Löwdin's projections, Ga's p orbital along the axis of Vzz holds 0.74 electrons, and the two across it 0.86 each on average. These counts move charge from anions to cations, so they compare only between sites with like neighbours, and to about 0.03 electron. In our tests an imbalance of under 0.2 electron followed the gradient poorly.", "The gradient at Pd2 is what is left of large parts that cancel. In our repeats of gradients over 0.3 × 10²¹ V/m² that passed our other checks, our DFT code's and VASP's sizes differed by over a quarter at 3 of 36 sites of Pd and 12 of 55 of Pt.", "At Hf and Pd2, a coarser mesh of k-points may change the gradient by up to a quarter, or by 0.04 × 10²¹ V/m² where it is small.", "At Pd2 the asymmetry comes out as 0.00, and 105Pd's coupling and highest NQR line as 0.537 and 0.161 MHz. Only Vzz is given as a value, and it shows only that the gradient is near zero, since in a metal so small a one may be mostly the k-mesh's noise."]}, "run_times": {"this_property": ["Our DFT code, r²SCAN single point with electric field gradients (17 atoms, 9×9×9 k-mesh): 15 s on 16 vCPUs (Intel Xeon).", "Our DFT code, r²SCAN single point with electric field gradients (17 atoms, 7×7×7 k-mesh): 36 s on 4 vCPUs (Intel Xeon).", "Our DFT code, r²SCAN single point (17 atoms, 7×7×7 k-mesh): 88 s on 4 vCPUs (Intel Xeon).", "Together these used 12 vCPU-minutes."]}}